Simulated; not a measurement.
{"formula": "TeO2", "space_group": "P4_12_12", "property": "point defect", "of": {"defect": "interstitial O"}, "method": {"name": "HSE06 supercell at one k-point, with the atoms relaxed from where r²SCAN left them after a search in PBEsol, and corrected for its size, with r²SCAN's changes of energy in a larger supercell of 96 atoms", "program": "VASP 6.6.1, with our DFT code for the band gap and the permittivities, and pydefect 0.10.1 for the correction", "known_error": "This sort of defect wasn't checked systematically, but donors' levels deeper than 0.1 eV were 0.3 eV from measured ones on average, and anion vacancies' 0.5 eV; those tests had no larger supercell and no relaxation in the hybrid."}, "notes": ["Charges from 0 to −2 were calculated, in a supercell of 48 atoms whose images lie 9.7 Å apart. There, at one mean-value k-point, away from Γ, VASP relaxed 20 defect structures with PBEsol, and then, with r²SCAN, the best at each charge that the defect held. A relaxation stops, often at its first step in the second functional, once it is predicted to gain under 4 meV more in the first or 8 meV in the second, and that gain is counted. One that runs out of steps may have up to 50 meV left. The size correction (after Kumagai and Oba) uses a static permittivity of 20 to 24 by axis.", "Only the nearest neighbours are listed, so longer bonds may be left out.", "The remaining notes are on the crystal's structure and ground state.", "The gap in r²SCAN is typically 20 to 30% too narrow, by our tests."], "caution": "Some of these results are doubtful; see the notes after them.", "structure": {"cell": {"a": 4.845, "c": 7.704}, "sites": [["Te", "4a", 0.0299, 0.0299, 0], ["O", "8b", 0.1389, 0.262, 0.184]], "relaxed_in": "r²SCAN", "starting_structure": "a calculated one from the Materials Project"}, "values": {"host_band_gap_eV": 4.16, "stable_charges": [0, -2], "further_charges_may_be_stable": true, "transition_levels": [{"charges": "0/-2", "above_valence_band_eV": 1.66, "below_conduction_band_eV": 2.5}]}, "ground_state": {"method": "r²SCAN", "program": "our DFT code", "energy_above_hull_meV_per_atom": 0, "magnetic_order": "none"}, "notes_on_the_results": {"notes": ["VASP then relaxed the perfect cell and four of the defect's structures in HSE06, on the same lattice. The perfect cell's atoms moved by up to 0.03 Å, which gained 0.10 eV, and the defect's structures were given the same moves beforehand. The valence-band top is the perfect cell's highest level, moved by r²SCAN's step from its k-point to the true top, and the gap of 4.2 eV is HSE06's by our DFT code. These values leave out spin–orbit coupling, which narrows the ground state's gap by 0.09 eV.", "With r²SCAN, VASP also relaxed the states that are stable or nearly so in a larger supercell, of 96 atoms whose images lie 12.4 Å apart, and corrected them likewise. That changed their energies by −0.04 eV at 0, −0.03 eV at −1 and −0.25 eV at −2. HSE06 wasn't run in that cell, and its energies at those charges are given the same changes. A still larger cell might move a level by up to as much again, either way.", "As the Fermi level rises through the gap, the defect's charge goes from 0 to −2. (0/−2) lies 1.66 eV above the valence-band top and 2.50 eV below the conduction-band bottom. It takes more than one electron at once (negative U), and there the charge −1 lies 0.67 eV higher. No positive state was found to be stable in the gap.", "Counting from the valence-band top, the study from r²SCAN's energies, in the same gap, has (0/−2) at 1.69 eV.", "At a charge of −2, it has 3 Te at 1.93 to 2.30 Å and 1 O at 2.33 Å, and one O atom has moved 0.9 Å away from it. At a charge of 0, it has 1 Te at 1.77 Å.", "The defect's own relaxation in HSE06 gained 0.04 eV at 0, 0.09 eV at −1 and 0.04 eV at −2.", "No run was made at a positive charge, since the search stops where PBEsol shows no level of the defect's own for more holes, so such a state isn't ruled out.", "HSE06 often makes so wide a gap too narrow, by a few tenths of an eV or, in the widest, by over 2 eV, so levels may lie further from one edge or both than is given, and one just inside the true gap may be missed.", "Another form of this crystal is 1 meV per atom lower, so this one may be unstable to a distortion that this supercell can't hold.", "The remaining notes are on the crystal's structure and ground state.", "The crystal's relaxation began in space group P2_12_12_1 with 12 atoms in the primitive cell, and ended within 0.03 Å of the higher symmetry of space group P4_12_12."]}, "run_times": {"this_property": ["Our DFT code, r²SCAN single point, 2 runs (12 atoms): 14 s (75 k-points) and 18 s (216 k-points) on 4 vCPUs (AMD EPYC).", "Our DFT code, HSE06 single point with band energies (12 atoms, 32 k-points, bands at 3 k-points): 34 s on 16 vCPUs (AMD EPYC).", "Our DFT code, r²SCAN single point with band energies (12 atoms, 96 k-points, bands at 4 k-points): 7 s on 4 vCPUs (AMD EPYC).", "Our DFT code, r²SCAN DFPT Γ-point phonons, permittivity and Born charges with their ground state (12 atoms, 75 k-points, further k-points of its own for the field's response): 28 s on 16 vCPUs (AMD EPYC).", "pydefect, finite-size charge corrections, 27 runs: 2 to 3 s each on 4 vCPUs (AMD EPYC), summing to 73 s.", "Its runs, timed or not, include those on the perfect crystal, and the semilocal search for the defect's structures."]}}